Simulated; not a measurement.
{"formula": "Rb", "space_group": "Im-3m", "property": "the thermal expansion, the Grüneisen parameter, and the volume and bulk modulus when warm", "method": {"name": "quasi-harmonic phonons, starting from the crystal as relaxed in r²SCAN", "program": "The DFT code; the learned potential PET-OMAD; the learned potential PET-MAD; the learned potential PET-OMat", "settings": {"functional": "r2SCAN", "axes": false}, "run_in": "r²SCAN", "by_quantity": ["bulk modulus: r²SCAN, Reuss's bound at 300 K", "Grüneisen parameter, linear thermal expansion: r²SCAN, quasi-harmonic to first order, at 300 K", "heat capacity: r²SCAN, quasi-harmonic to first order, at constant pressure, with the electrons' part, if any, at 300 K"], "in_general": "Phonons at a few wavevectors are calculated with the crystal pulled and pushed, after relaxing it in the chosen functional. Grüneisen's relation gives the expansion, at the volume of 0 K. Further anharmonicity and magnetic disorder are left out. For 50 simple crystals at 300 K, PBEsol and r²SCAN were typically 5–10% off measurement, and one time in ten a quarter off (Adachi, 2009; Corruccini and Gniewek, 1961; others). The DFT code gives the forces and stresses. Our own scripts take the compliance and the phonons by finite differences, and sum over the modes. Learned potentials, on structures that they relaxed, usually guide the choice of wavevectors and swelling.", "caveats": ["Here the full approximation takes each frequency as a straight line in the strain. In our test on seven cubic crystals, a fifth to a third of its rise over the first-order value came from that simplification.", "This first-order formula was chosen here over the full quasi-harmonic one because it matched measured expansions better, and this crystal may have been among those compared."]}, "caution": "Some of these results are doubtful; see the notes after them.", "values": {"mean_linear_thermal_expansion_at_300_K_by_r²SCAN_in_10⁻⁶/K": 58.9, "mean_linear_thermal_expansion_from_300_to_1000_K_by_r²SCAN_in_10⁻⁶/K": null, "mean_Grüneisen_parameter_at_300_K_by_r²SCAN": 1.03, "thermal_pressure_coefficient_at_300_K_by_r²SCAN_in_MPa/K": 0.46, "Reuss_bulk_modulus_at_300_K_by_r²SCAN_in_GPa": "2.2 (and 2.6 at 0 K without vibrations)", "heat_capacity_at_constant_pressure_at_300_K_by_r²SCAN_in_J/(K·mol_of_atoms)": 26.9, "volume_at_300_K_with_vibrations_by_r²SCAN_in_Å³_per_atom": "100.06 (and 94.90 without them)", "mean_linear_thermal_expansion_at_300_K_in_the_full_quasi-harmonic_approximation_by_r²SCAN_in_10⁻⁶/K": 79.3, "share_of_the_positive_part_of_the_expansion_at_300_K_that_modes_with_a_negative_Grüneisen_parameter_cancel_by_r²SCAN_in_%": 0}, "structure": {"cell": {"a": 5.747}, "sites": [["Rb", "2a", 0, 0, 0]], "relaxed_in": "r²SCAN", "starting_structure": "a measured one from the Crystallography Open Database"}, "notes_on_the_results": {"notes": ["Thermal expansion, quasi-harmonic to first order, in the DFT code with r²SCAN. The phonons are frozen waves at 8 special wavevectors, in supercells of up to 6 atoms, with the crystal pulled and pushed by up to 0.8%. As a check, a set that samples the zone more coarsely (3 special wavevectors, in supercells of up to 4 atoms) gives a mean coefficient of 60.0 × 10⁻⁶/K and a mean Grüneisen parameter of 1.04. Both sets were chosen from the lattice alone, since none of the learned potentials could guide the choice.", "At 300 K the mean linear coefficient is 58.9 × 10⁻⁶/K. The mean coefficient is 57.6 at 100 K and 58.6 at 200 K. By 400 K its mean length has changed by over 1.7%, beyond which this first-order theory isn't trusted. At face value, and if the crystal stays solid, it gives 59.1 at 400 K, 59.3 at 500 K, 59.6 at 700 K, 60.1 at 1000 K, 60.5 at 1300 K and an average of 59.5 from 300 to 1000 K, which isn't counted as a result. The modes and the stiffness are kept as at 0 K, so a real crystal's coefficient usually rises further when hot.", "At 300 K the coefficient is the mean Grüneisen parameter, 1.03, times the heat capacity, 0.44 J/(K cm³), over three times the bulk modulus, 2.6 GPa by Reuss's bound, all at the volume that zero-point motion gives at 0 K. The first two multiply to the thermal pressure coefficient, by which the pressure rises at fixed volume: 0.46 MPa/K. The full quasi-harmonic approximation, which lets the crystal soften as it swells, gives 79.3 × 10⁻⁶/K, which is no surer. Here the full approximation takes each frequency as a straight line in the strain. In our test on seven cubic crystals, a fifth to a third of its rise over the first-order value came from that simplification.", "The lowest third of the modes, at 18 cm⁻¹ on average, have a Grüneisen parameter of 1.02, and add 19.1 × 10⁻⁶/K to the mean coefficient. For the middle third (32 cm⁻¹) those are 0.89 and 16.7, and for the highest (43 cm⁻¹) 1.22 and 22.7. In the coarser set of wavevectors the parameters differ from these by up to 0.21, and the frequencies by up to 7%. The electrons add 0.4 × 10⁻⁶/K to the mean coefficient. No mode at these wavevectors has a negative Grüneisen parameter.", "Zero-point motion changes the static crystal's volume by +0.40%, and warming to 300 K by a further +5.03%, which makes 100.06 Å³ per atom. That takes the bulk modulus from the static crystal's 2.6 GPa to 2.2. The heat capacity at 300 K is 25.5 J/(K·mol of atoms) at constant volume, and 26.9 at constant pressure. Of each, 0.6 is the electrons'.", "The calculated modes' frequencies follow, in cm⁻¹ at the volume of 0 K, with each one's Grüneisen parameter under an even pressure in brackets. At q = (1/6, 1/6, 0), which stands for 7.4% of the zone: 6 (1.49), 14 (0.43), 23 (1.22). At N, which stands for 3.7% of the zone: 12 (1.71), 29 (0.37), 48 (1.46). At q = (1/3, 1/6, 1/6), which stands for 14.8% of the zone: 14 (0.94), 23 (0.83), 36 (1.24). At q = (1/2, 1/3, 1/6), which stands for 29.6% of the zone: 17 (1.05), 32 (0.85), 45 (1.39). At q = (1/2, 1/6, 0), which stands for 14.8% of the zone: 23 (1.03), 30 (0.57), 40 (1.31). At q = (2/3, 1/6, 1/6), which stands for 14.8% of the zone: 26 (0.76), 39 (0.95), 44 (1.21). At q = (1/2, 1/2, 1/3), which stands for 7.4% of the zone: 28 (1.29), 35 (1.16), 43 (1.38). At q = (5/6, 1/6, 0), which stands for 7.4% of the zone: 38 (0.88), 41 (0.78), 45 (1.01). Here q is in the reciprocal axes of the conventional cell.", "In DFT the crystal is stable at the wavevectors that were calculated, at the volume that it has at rest. The electrons are smeared by 0.25 eV, which can hide an instability that comes from states near the Fermi level. But in the learned potentials PET-OMAD, PET-MAD and PET-OMat, which relax the structure in place of DFT, the crystal has an imaginary mode of 22i cm⁻¹ at rest or under a slight strain in PET-OMAD, and has modes that are very soft or change very steeply with strain in PET-MAD and PET-OMat. None of the distortions that DFT tried, frozen in with nothing relaxed, lowers its energy noticeably. If it has a very soft mode after all, DFT's wavevectors miss what that adds. Left out are defects, melting and other changes of phase, and any anharmonicity beyond the modes' shift with strain. In our test the first-order coefficient in plain r²SCAN was 14 to 32% too low for Li, Na, K, Mg and Al."], "on_the_method": {"caveats": ["In DFT the crystal is stable at the wavevectors that were calculated, at the volume that it has at rest. The electrons are smeared by 0.25 eV, which can hide an instability that comes from states near the Fermi level. But in the learned potentials PET-OMAD, PET-MAD and PET-OMat, which relax the structure in place of DFT, the crystal has an imaginary mode of 22i cm⁻¹ at rest or under a slight strain in PET-OMAD, and has modes that are very soft or change very steeply with strain in PET-MAD and PET-OMat.", "None of the distortions that DFT tried, frozen in with nothing relaxed, lowers its energy noticeably. If it has a very soft mode after all, DFT's wavevectors miss what that adds. Left out are defects, melting and other changes of phase, and any anharmonicity beyond the modes' shift with strain. In our test the first-order coefficient in plain r²SCAN was 14 to 32% too low for Li, Na, K, Mg and Al."]}}, "run_times": {"this_calculation": ["The learned potential PET-OMAD, relaxation, and quasi-harmonic phonons in supercells (1-atom unit cell): 18 s on 4 vCPUs (AMD EPYC).", "The learned potential PET-MAD, relaxation, and quasi-harmonic phonons in supercells (1-atom unit cell): 21 s on 4 vCPUs (AMD EPYC).", "The learned potential PET-OMat, relaxation, and quasi-harmonic phonons in supercells (1-atom unit cell): 18 s on 4 vCPUs (AMD EPYC).", "The learned potential PET-MAD, search for soft phonons and shears in small supercells, with nothing relaxed (1-atom unit cell, 11 irreducible q-points): 16 s on 4 vCPUs (AMD EPYC).", "The learned potential PET-OMat, search for soft phonons and shears in small supercells, with nothing relaxed (1-atom unit cell, 11 irreducible q-points): 15 s on 4 vCPUs (AMD EPYC).", "r²SCAN single point, 42 runs: from 2 s (1 atom, 14×14×14 k-mesh) to 43 s (6 atoms, 48 k-points) on 4 vCPUs (AMD EPYC), summing to 14 min.", "r²SCAN single point (3 atoms, 768 k-points): 6 s on 16 vCPUs (AMD EPYC).", "Together these used 64 vCPU-minutes."]}}